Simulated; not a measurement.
{"formula": "Tl2MgF8", "space_group": "C2/m", "property": "electric field gradients and quadrupole couplings", "method": {"name": "r²SCAN", "program": "dft", "known_error": "In our tests on 74 crystals, 83 quadrupole couplings of various elements lay typically 10% from the measured ones, and within 25% four times in five, though small ones can be far off."}, "notes": ["The gradients are for atoms at rest. Vzz is the tensor's principal value of largest size. A coupling is the size of eQVzz/h, for the isotope's tabulated quadrupole moment Q (Stone, IAEA, INDC(NDS)-0833, 2021). A site's number counts its element's sites in the structure's order.", "Spin–orbit coupling is left out, which can move the gradients at and beside Tl. In our tests it moved some heavy elements' by next to nothing, and Bi's in Bi₂Se₃ by over half.", "We haven't compared a gradient at Tl with measurement, so the known error doesn't cover it.", "The remaining notes are on the crystal's structure and ground state.", "The gap of a halide in r²SCAN is typically 25 to 35% too narrow, by our tests."], "structure": {"cell": {"a": 9.101, "b": 6.9, "c": 4.789, "beta": 107.27}, "sites": [["Tl", "4i", 0.3245, 0, 0.5991], ["Mg", "2a", 0, 0, 0], ["F", "4i", 0.1355, 0, 0.7601], ["F", "4i", 0.4243, 0, 0.2217], ["F", "8j", 0.1431, 0.1915, 0.2608]], "relaxed_in": "r²SCAN", "starting_structure": "a calculated one from the Alexandria database"}, "values": {"sites": {"Tl": {"Vzz_1e21_V_per_m2": -18.5, "asymmetry": 0.75}, "Mg": {"Vzz_1e21_V_per_m2": -1.28, "asymmetry": 0.53, "Vzz_axis": "towards a neighbouring F", "isotope": "25Mg", "quadrupole_coupling_size_MHz": 6.17, "highest_NQR_line_MHz": 1.76}, "F1": {"Vzz_1e21_V_per_m2": 14.8, "asymmetry": 0.06}, "F2": {"Vzz_1e21_V_per_m2": -10.1, "asymmetry": 0.65}, "F3": {"Vzz_1e21_V_per_m2": -8.84, "asymmetry": 0.72}}}, "ground_state": {"method": "r²SCAN", "program": "dft", "energy_above_hull_meV_per_atom": 16, "magnetic_order": "none"}, "run_times": {"this_property": ["r²SCAN single point with electric field gradients (11 atoms, 288 k-points): 23 s on 4 vCPUs (Intel Xeon)."]}}